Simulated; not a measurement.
{"formula": "Th2O(AsO3)(AsO4)", "space_group": "Cm", "property": "spin–orbit splittings at the band edges", "method": {"name": "r²SCAN with spin–orbit coupling", "program": "dft", "known_error": "In our tests on 11 semiconductors with no atom heavier than tellurium, r²SCAN's split-off energies were typically 5% under the measured ones (in Carrier and Wei, arXiv:cond-mat/0403409), while its gaps are usually too narrow, and its spin splittings have had only one test against measurement (Sakano et al., arXiv:1205.3005)."}, "notes": ["The bands, and so the gap, were made self-consistent with spin–orbit coupling, with no atom moved.", "Coordinates of k are in the reciprocal axes of the conventional cell.", "The remaining notes are on the crystal's structure and ground state.", "The gap in r²SCAN is typically 20 to 30% too narrow, by our tests."], "structure": {"cell": {"a": 9.202, "b": 7.294, "c": 6.777, "beta": 126.01}, "sites": [["Th", "2a", 0, 0, 0], ["Th", "2a", 0.4809, 0, 0.7128], ["As", "2a", 0.5022, 0, 0.2326], ["As", "2a", 0.9577, 0, 0.4836], ["O", "2a", 0.1444, 0, 0.4648], ["O", "2a", 0.3226, 0, 0.2459], ["O", "2a", 0.6642, 0, 0.5329], ["O", "2a", 0.763, 0, 0.9843], ["O", "4b", 0.016, 0.1787, 0.7055], ["O", "4b", 0.4949, 0.1747, 0.0626]], "relaxed_in": "r²SCAN", "starting_structure": "a calculated one from the Alexandria database"}, "values": {"r²SCAN_gap_without_the_coupling_eV": 3.81, "r²SCAN_gap_with_the_coupling_eV": 3.79, "valence_top_at": "near k = (0.47, 0.4, 0.11)", "conduction_bottom_at": "Γ", "valence_spin_splitting_meV": 41, "valence_spin_splitting_coefficient_α_eV_Å": 0.18, "conduction_spin_splitting_meV": 0, "conduction_spin_splitting_coefficient_α_eV_Å": 0.05}, "ground_state": {"method": "r²SCAN", "program": "dft", "energy_above_hull_meV_per_atom": 58, "magnetic_order": "none"}, "notes_on_the_results": {"notes": ["Without the coupling, neither edge is a threefold level that lies clear of the other bands, so no split-off energy is given.", "Spins at the valence edge: the band's two branches lie 41 meV apart. The edge lies 0.140 Å⁻¹ from the zone-boundary point k = (0.5, 0.5, 0), where time reversal makes them meet, and 17 meV higher than the band there. Near that point they part by 2αk, with a linear coefficient α of 0.18 eV Å roughly along [2 −1 3], 0.06 roughly along [3 −2 −3], and next to nothing at right angles to both. The spins mix Rashba's pattern with a radial one. Their component along any one axis makes up at most 89% of their squared length, with each direction of k weighted by its splitting squared. The points that are equivalent to it, or nearly, have other axes, and over them all the share is 86%. Rashba's pattern makes up 52% of the spins' squared length, with the same weights.", "Spins at the conduction edge: the band's two branches lie within 1 meV of each other. Near Γ they part by 2αk, with a linear coefficient α of 0.05 eV Å roughly along [1 0 3], under 0.05 along [0 1 0], and next to nothing at right angles to both. The spins mix Rashba's pattern with Dresselhaus's. Their component along any one axis makes up at most 79% of their squared length, with each direction of k weighted by its splitting squared. Rashba's pattern makes up 64% of the spins' squared length, with the same weights."]}, "run_times": {"this_property": ["r²SCAN+SOC single point with band energies (12 atoms, 48 k-points, with a search for the band edges over many further k-points): 42 s on 16 vCPUs (Intel Xeon)."]}}